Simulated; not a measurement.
{"formula": "Co5Cu", "space_group": "Amm2", "property": "plasma frequency and Fermi velocity", "method": {"name": "r²SCAN", "program": "The DFT code and BoltzTraP2 26.3.1", "known_error": "In our tests on 28 metals, its plasma frequencies missed the measured ones by 13% in the median and were mostly too high, most of all in the magnets Fe and FeSn, at 1.7 and 2.6 times the measured."}, "notes": ["BoltzTraP2 interpolated the bands from 545 irreducible k-points. The sums over the Fermi surface are at 300 K, without spin–orbit coupling. The plasma frequency is Drude's, unscreened. All electrons are taken to have one mean free path λ, which isn't calculated. Correlations that make electrons heavier are left out.", "These are the figures of the magnetic order that is given, and can change much with that order.", "The remaining notes are on the crystal's structure and ground state.", "r²SCAN puts the magnetic metals Cr, Fe and Co too low in energy beside many of their compounds, so one that has been made can seem unstable, most of all where that element is among its competing phases.", "r²SCAN can give a metal moments that are too large, or that the real one lacks, and can choose the wrong order."], "values": {"plasma_frequency_eV": 6.52, "rms_fermi_velocity_1e5_m_per_s": 5.2, "resistivity_times_mean_free_path_1e-16_ohm_m2": 8.54, "lowest_plasma_frequency_eV": 6.22, "highest_plasma_frequency_eV": 7.0, "resistivity_times_mean_free_path_along_best_axis_1e-16_ohm_m2": 6.95, "resistivity_times_mean_free_path_along_worst_axis_1e-16_ohm_m2": 10.7, "spin_polarisation_of_current_percent": 77}, "structure": {"cell": {"a": 4.035, "b": 2.476, "c": 12.971}, "sites": [["Co", "2a", 0, 0, 0], ["Co", "2a", 0, 0, 0.3302], ["Co", "2a", 0, 0, 0.6657], ["Co", "2b", 0.5, 0, 0.1089], ["Co", "2b", 0.5, 0, 0.7718], ["Cu", "2b", 0.5, 0, 0.441]], "relaxed_in": "r²SCAN", "starting_structure": "a calculated one from the Alexandria database"}, "ground_state": {"method": "r²SCAN", "program": "dft", "energy_above_hull_meV_per_atom": 76, "magnetic_order": "ferromagnetic"}, "notes_on_the_results": {"notes": ["The plasma frequency is 7.00 eV along b, 6.30 along c and 6.22 along a, with a root mean square of 6.52.", "The resistivity times λ is 6.95 × 10⁻¹⁶ Ω m² along b, 8.80 along a and 10.7 along c, with a harmonic mean of 8.54.", "The mean plasma frequency is 6.13 eV for the majority spin and 2.22 eV for the minority spin, which add in squares. In these sums the two spins have 0.13 and 0.52 states per eV and atom, with root-mean-square velocities of 11.0 and 1.98 × 10⁵ m/s. With one relaxation time, the current's spin polarisation is 77%, in favour of the majority spin."]}, "run_times": {"this_property": ["r²SCAN single point with band energies, 3 runs (6 atoms, 1,280 k-points, spin-polarised): from 24 s (bands at 320 k-points) to 38 s (bands at 545 k-points) on 16 vCPUs (Intel Xeon), summing to 93 s.", "BoltzTraP2, band interpolation and Boltzmann transport, 2 runs (6 atoms, 13 bands): 21 s (212 irreducible k-points) and 22 s (545 irreducible k-points) on 4 vCPUs (AMD EPYC).", "Together these used 28 vCPU-minutes."]}}